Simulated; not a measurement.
{"property": "capture of carriers at a defect's level", "host": "SiGe, ordered as zinc blende (the real alloy is random)", "formula": "SiGe", "space_group": "F-43m", "defect": "an interstitial F", "symbol": "F_i", "level": "(+1/0)", "series": ["Capture at the levels of F_i in SiGe, ordered as zinc blende (the real alloy is random)", "Capture at the (+1/0) level of F_i in SiGe, ordered as zinc blende (the real alloy is random), alone and with a neighbouring defect", "Capture at the (+1/0) level of interstitials in SiGe, ordered as zinc blende (the real alloy is random)", "Capture at the (+1/0) level of interstitial F, in several hosts"], "method": "Every value is calculated by DFT, and not measured, in our plane-wave PAW DFT code. Each is under its method's name: the screened hybrid HSE06; DD-r²SCAN, which is r²SCAN with a share of 1/ε∞ = 0.081 of unscreened exact exchange; the middle-range hybrid HISS; or plain r²SCAN, whose gap is too narrow. The cell has 216 sites, on r²SCAN's lattice, with a shifted 2×2×2 k-mesh and smooth cutoffs centred on 510 eV (HSE06 and HISS) and 570 eV (DD-r²SCAN and r²SCAN). The defect's runs and the band edges take large frozen cores for Ge. Each charge's start came from a search of many sites, shapes and spins in r²SCAN and HSE06, on an earlier build. HSE06 relaxed those starts. To find two states that a downhill path joins, one charge's structure is then given the other charge and relaxed. Each method relaxed both states at those spins, and followed each along the line through the minima, with closed shells kept unpolarised. Lower electronic states were searched for at both minima's structures, and not at the other points. The points take a looser SCF tolerance than the default, which moved a test's energy by under 0.2 meV. Where the carrier leaves its orbital on the defect, the difference of the two curves is extended as a straight line. Levels have Kumagai and Oba's correction (Phys. Rev. B 89, 195205), and count from that method's own band edges. Cross-sections follow Alkauskas, Yan and Van de Walle (Phys. Rev. B 90, 075202), on each method's anharmonic curves. All take HSE06's electron–phonon coupling with the bands within 26 meV of the edge, uncorrected for the cell's charge, and a point charge's Sommerfeld factor at HSE06's harmonic mean mass. That analysis is by our own code. There is no spin–orbit coupling, dispersion term, vibrational entropy or narrowing of the gap by vibrations.", "lab_check": {"result": "This kind missed most of the marks that were set before it was compared with measurements. Only its levels passed. The figures are HSE06's, mostly for Si, Ge and GaN, and no gate oxide or silicon nitride was checked.", "levels": "Passed in HSE06 and DD-r²SCAN, and missed in the other two. 55 of 57 were found, and missed by 0.13 eV on average (10% of the gap), and by up to 0.67. DD-r²SCAN's missed by 0.13, HISS's by 0.18 and r²SCAN's by 0.28. Differences within a host missed by 0.14 eV, which is 90% of their mean size, though those over 0.2 eV had the right sign in 93% of pairs. The only three in oxides (Ga₂O₃ and ZnO) were all about 0.4 eV too shallow (34 to 71% of their depth). HSE06's gaps of GaN and AlN are 8% too narrow, and the other hybrids' 5 to 16% too wide. Oxides' gaps may be further off.", "relaxation_energies": "Missed. 20 were too large by 0.17 eV on average (53% of the measured mean), as an offset and not a factor, and the other hybrids' were larger still. In GaN about 0.07 eV of that comes from how the measured ones are defined. Changes within a host were good to 28%, and those over 0.1 eV had the right sign in 96% of pairs. Ten phonon energies were 37% too low, largely as they leave out the ions beyond the cell.", "light": "Missed. All 16 energies were too low, by 0.45 eV on average (17%; DD-r²SCAN's missed by 12% and HISS's by 11%) and by up to 1.3 in ZnO, though changes over 0.2 eV within a host all had the right sign. Ten widths in GaN were within 11% on average, but their order was unreliable.", "cross_sections": "Missed badly. 30 of 44 got a value. The 16 that release under three times their relaxation energy were off by a median factor of 10, and by up to 10⁵. The other 14 were off by a median factor of about 6,000, and by up to 10¹⁰ or more, nearly all too low, as were all 7 at attractive centres.", "barriers": "Missed. The cross-sections' own had a value for only 11, which missed by 0.02 eV on average, or as much as their size. Of the 16 classical barriers on the curves, 8 were under 0.1 eV, and the rest were 0.12 to 2.3 eV. So a high barrier or a small cross-section here doesn't show that the real capture is slow."}, "known_error": "A random sample, of 69 levels of 25 defects, was repeated in HSE06 in a cell about twice as large, at one k-point. In gaps over 2 eV the levels moved by 0.3% of the gap on average, the relaxation energies by 1.5% of their mean and the barriers by 5% of theirs. In narrower gaps those were 1.3%, 7% and 27%, the last mostly in a few cases. Cross-sections typically moved under twofold, but at worst by over 10⁵ (in Ge). By the later, fuller set of those repeats, about one in nine distances between the minima, and one in seven Huang–Rhys factors, moved by 10% or more. Searching 26 crossings in all coordinates changed their barriers by about 20% of their mean, and lowered 5 by over 0.1 eV. In a small cell, VASP's HSE06 repeated 172 sums of the two relaxation energies to 0.3% of their mean in the wider gaps, and to 0.5% in the narrower. In one more it ended in another electronic state, and was 55% higher. A barrier that rests on an extended curve is rough. Searching 61 defects again, with three times the random moves, found a lower state at 7 of their 183 stable charges (4%).", "definitions": "Q is the mass-weighted distance along the straight line from the higher charge's minimum (x = 0) to the lower's (x = 1). A charge's relaxation energy is its energy at the other's structure above its own minimum. Its phonon energy is from the cell's curvature along Q about that minimum, and its Huang–Rhys factor counts the phonons in its relaxation. A barrier on the curves is the least classical energy at which the two states meet, with the carrier at its band's edge. Tunnelling or a crossing off the line can make a real activation energy far lower, and a repulsive centre's field adds to it. Marcus's is (released − λ)²/4λ, for the mean relaxation energy λ, where the two are within twofold. A capture is inverted if it releases more than the final charge's relaxation energy. Light's energies are vertical ones, between the level and that band's edge. They're given where they lie in the gap and both charges keep the carrier on the defect, and don't show that it glows. A width is at half height, for a Gaussian. It takes one vibration along the line for all those in the cell, and so is narrower than they would give wherever soft and stiff ones both take part. A cross-section is for direct capture by many phonons alone, into one final structure, and is the coefficient over √(3kT/m), with the density-of-states mass. It leaves out capture through excited or hydrogen-like states, other vibrations, Auger capture and light, so a real one can be far larger. The carrier is taken to be in its band, though many oxides trap holes by themselves. A host's atom between the sites, with an empty site beside it, has sometimes just swung aside by about 1 Å, with its bonds whole. A small v is a vacancy.", "notes_with_values_in_HSE06_unless_they_name_another_method": ["Some of these results are doubtful; see the notes after them."], "band_gap_eV": {"HSE06": 1.09, "DD-r²SCAN": 1.1, "HISS": 1.35, "r²SCAN": 0.77}, "level_above_valence_band_eV": {"HSE06": 0.84, "DD-r²SCAN": 0.78, "HISS": 1.08, "r²SCAN": 0.58}, "distance_between_the_minima_u½Å": {"HSE06": 2.83, "DD-r²SCAN": 2.76, "HISS": 2.81, "r²SCAN": 3.0}, "longest_move_of_an_atom_Å": {"HSE06": 0.31, "DD-r²SCAN": 0.3, "HISS": 0.31, "r²SCAN": 0.29}, "states": [{"charge": 1, "net_spin_μB": 0, "structure_in_HSE06": "One F lies between the sites, with 1 Si at 1.68 Å and 1 Ge at 1.97 Å. Of the host's other atoms, these have drawn apart: Ge–Si from 2.40 to 3.65 Å.", "relaxation_energy_eV": {"HSE06": 0.31, "DD-r²SCAN": 0.31, "HISS": 0.36, "r²SCAN": 0.27}, "phonon_energy_meV": {"HSE06": 21, "DD-r²SCAN": 21, "HISS": 22, "r²SCAN": 17}, "Huang_Rhys_factor": {"HSE06": 15.0, "DD-r²SCAN": 15.0, "HISS": 16.0, "r²SCAN": 16.0}}, {"charge": 0, "net_spin_μB": 1, "structure_in_HSE06": "One Ge lies between the sites, with 1 F at 2.24 Å and 3 Si at 2.36 Å. One F lies between the sites, with 1 Si at 1.63 Å. A 4-fold site of Ge is empty, 1.03 Å from the Ge and 1.21 Å from the F. Those two atoms are 2.24 Å apart.", "relaxation_is_a_rough_one_from_an_extended_curve_in": "HSE06, HISS and r²SCAN", "relaxation_energy_eV": {"HSE06": 0.21, "DD-r²SCAN": 0.2, "HISS": 0.24, "r²SCAN": 0.16}, "phonon_energy_meV": {"HSE06": 16, "DD-r²SCAN": 16, "HISS": 17, "r²SCAN": 14}, "Huang_Rhys_factor": {"HSE06": 14.0, "DD-r²SCAN": 12.0, "HISS": 14.0, "r²SCAN": 12.0}}], "electron_capture": {"reaction": "F_i(+1) + e⁻ → F_i(0)", "centre": "attractive", "energy_released_eV": {"HSE06": 0.26, "DD-r²SCAN": 0.32, "HISS": 0.27, "r²SCAN": 0.19}, "barrier_rests_on_an_extended_curve_in": "HSE06, DD-r²SCAN, HISS and r²SCAN", "barrier_on_the_curves_eV": {"HSE06": 0.0, "DD-r²SCAN": 0.06, "HISS": 0.0, "r²SCAN": 0.0}, "Marcus's_barrier_eV": {"HSE06": 0.0, "DD-r²SCAN": 0.0, "HISS": 0.0, "r²SCAN": 0.0}, "emitted_light_eV": {"DD-r²SCAN": 0.12}, "its_width_at_0_K_eV": {"DD-r²SCAN": 0.09}, "absorbed_light_that_frees_the_carrier_eV": {"HSE06": 0.57, "DD-r²SCAN": 0.63, "HISS": 0.63, "r²SCAN": 0.46}, "doubts_on_the_cross_section": "A value over 1.3e-13 cm² passes what s-wave scattering allows at 300 K, so it only shows that the capture is very fast.", "direct_multiphonon_cross_section_at_300_K_cm²": {"HSE06": 5.9e-13, "DD-r²SCAN": 1.9e-13, "HISS": 5.6e-13, "r²SCAN": 8e-13}, "its_range_among_the_hybrids_in_decades": 0.5, "in_HSE06": {"coupling_eV_per_u½Å": 0.033, "coupling_taken_at": "F_i(0)", "Sommerfeld_factor_at_300_K": 6.7, "coefficient_at_300_K_cm³_per_s": 1.2e-05, "cross_section_cm²": {"150 K": 1.3e-12, "450 K": 3.4e-13}, "its_activation_energy_near_300_K_eV": -0.03}}, "hole_capture": {"reaction": "F_i(0) + h⁺ → F_i(+1)", "centre": "neutral", "energy_released_eV": {"HSE06": 0.84, "DD-r²SCAN": 0.78, "HISS": 1.08, "r²SCAN": 0.58}, "barrier_on_the_curves_eV": {"HSE06": 0.26, "DD-r²SCAN": 0.2, "HISS": 0.5, "r²SCAN": 0.09}, "Marcus's_barrier_eV": {"HSE06": 0.31, "DD-r²SCAN": 0.27, "HISS": 0.51, "r²SCAN": 0.15}, "emitted_light_eV": {"HSE06": 0.52, "DD-r²SCAN": 0.47, "HISS": 0.72, "r²SCAN": 0.31}, "its_width_at_0_K_eV": {"HSE06": 0.17, "DD-r²SCAN": 0.17, "HISS": 0.19, "r²SCAN": 0.15}, "absorbed_light_that_frees_the_carrier_eV": {"DD-r²SCAN": 0.98}, "direct_multiphonon_cross_section_at_300_K_cm²": {"HSE06": 2.6e-18, "DD-r²SCAN": 1.3e-17, "HISS": 5.3e-21, "r²SCAN": 3.4e-16}, "its_range_among_the_hybrids_in_decades": 3.4, "in_HSE06": {"coupling_eV_per_u½Å": 0.017, "coupling_taken_at": "F_i(0)", "Sommerfeld_factor_at_300_K": 1.0, "coefficient_at_300_K_cm³_per_s": 4.5e-11, "cross_section_cm²": {"150 K": 2.6e-20, "450 K": 2.4e-17}, "its_activation_energy_near_300_K_eV": 0.16}}, "agreement_between_methods": {"the_level_lies": {"in the gap's upper half": "HSE06, DD-r²SCAN, HISS and r²SCAN"}, "the_lower_barrier_on_the_curves_is": {"the electron's": "HSE06, DD-r²SCAN, HISS and r²SCAN"}, "the_electron's_capture_is": {"inverted": "HSE06, DD-r²SCAN, HISS and r²SCAN"}, "the_hole's_capture_is": {"inverted": "HSE06, DD-r²SCAN, HISS and r²SCAN"}, "range_of_λ_among_the_hybrids_as_percent_of_its_mean": 16}, "atoms_in_HSE06": {"orbital_that_takes_the_carrier": "By Löwdin's projections at x = 0.5 and one k-point, which can make like atoms differ, it has 36% on Ge1 (mostly p), and 10% on the half of the atoms that is furthest from the defect.", "bonds_and_near_distances_that_change_most_Å_from_+1_to_0": ["Ge1–F1 1.969 → 2.239", "Si1–F1 1.680 → 1.630", "Ge1–Si2 2.373 → 2.359", "Ge1–Si3 2.373 → 2.359", "Si4–Ge1 2.372 → 2.359", "Ge2–Si2 2.407 → 2.398"], "columns": "atom | place at x = 0, in Å from the defect's middle | move to x = 1, in Å | moments at x = 0 and 1, in μB", "nearest_atoms": ["F1 | 0.00 0.00 0.00 | 0.03 -0.02 0.02 | 0.00 0.03", "Si1 | -0.96 0.97 -0.97 | 0.05 -0.05 0.05 | 0.00 0.01", "Ge1 | 1.15 -1.13 1.13 | 0.18 -0.18 0.18 | 0.00 0.31", "Si2 | -0.66 -2.22 2.22 | -0.01 0.02 -0.02 | 0.00 0.05", "Si3 | 2.23 0.67 2.22 | -0.02 0.01 -0.02 | 0.00 0.05", "Si4 | 2.23 -2.22 -0.68 | -0.02 0.02 -0.01 | 0.00 0.05", "Ge2 | -2.03 -0.70 3.49 | -0.01 -0.01 -0.01 | 0.00 0.02", "Ge3 | 0.77 -3.58 3.58 | -0.04 0.01 -0.01 | 0.00 0.03"]}, "curves_in_HSE06": {"columns": "x | Q in u½Å | the cell's energy in eV above its own minimum, of F_i(+1) | of F_i(0). Brackets mark a point that the curve leaves out, as one charge's electrons are changing their state there or before it, and a dash one that wasn't obtained.", "points": ["-1.73 | -4.89 | 2.683 | –", "-1.40 | -3.97 | 1.471 | –", "-1.04 | -2.93 | 0.668 | –", "-0.62 | -1.76 | 0.199 | (0.466)", "0.00 | 0.00 | 0.000 | (0.196)", "0.25 | 0.71 | 0.023 | 0.118", "0.50 | 1.41 | 0.088 | 0.055", "0.75 | 2.12 | 0.185 | 0.014", "1.00 | 2.83 | 0.313 | 0.000", "1.79 | 5.07 | 0.892 | 0.158", "2.52 | 7.14 | 1.655 | 0.619", "3.25 | 9.21 | (2.601) | 1.403", "4.03 | 11.42 | (3.673) | 2.581"]}, "host_crystal": {"primitive_cell_Å": ["2.7734 -2.7734 0.0000", "-2.7734 0.0000 -2.7734", "2.7734 2.7734 0.0000"], "supercell_matrix": [[3, 6, 3], [3, 0, 3], [3, 0, -3]], "nearest_image_Å": 16.6, "means_over_directions_in_HSE06": {"optical_permittivity": 12.37, "static_permittivity": 12.4}, "masses_of_one_band_and_valley_in_HSE06": {"electron": {"density_of_states": 0.33, "harmonic_mean": 0.26}, "hole": {"density_of_states": 0.46, "harmonic_mean": 0.16}}}, "notes_on_the_results": {"notes_with_values_in_HSE06_unless_they_name_another_method": ["The search for starts, in HSE06 or r²SCAN, met a state a little under its own lowest F_i(+1), at this charge or another, in which the host had rearranged further or another defect had formed. That state wasn't taken as a start.", "F_i(0) is never the lowest charge (a negative U), by at least 0.46 eV: +1 and -1 are equal at 0.38 eV from the valence band's edge."]}, "run_times": ["HSE06 relaxation and search for lower electronic states in our DFT code, 3 runs (217 atoms): 40 to 61 s each on one H200.", "HSE06 in our DFT code: both charges' relaxations, the points of both curves, and the searches for lower electronic states (217 atoms): 504 s on one H200.", "HSE06 relaxation of the perfect supercell, and band edges in the primitive cell, in our DFT code (216 atoms): 23 s on one H200.", "HSE06 electron–phonon couplings with the band edges in our DFT code (217 atoms): 502 s on one H200.", "DD-r²SCAN in our DFT code: both charges' relaxations, the points of both curves, and the searches for lower electronic states (217 atoms): 809 s on one H200.", "DD-r²SCAN relaxation of the perfect supercell, and band edges in the primitive cell, in our DFT code (216 atoms): 24 s on one H200.", "HISS in our DFT code: both charges' relaxations, the points of both curves, and the searches for lower electronic states (217 atoms): 500 s on one H200.", "HISS relaxation of the perfect supercell, and band edges in the primitive cell, in our DFT code (216 atoms): 33 s on one H100.", "r²SCAN in our DFT code: both charges' relaxations, the points of both curves, and the searches for lower electronic states (217 atoms): 4,947 s on 32 vCPUs (Intel Xeon).", "r²SCAN relaxation of the perfect supercell, and band edges in the primitive cell, in our DFT code (216 atoms): 63 s on 32 vCPUs (AMD EPYC)."]}